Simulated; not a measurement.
{"material": "amorphous SiO₂/largely crystalline HfO₂ with an oxide layer of 75% Tb and 25% Mg", "family": "dipole layers between amorphous silica and largely crystalline hafnia", "design": {"dopant": "Tb", "codopant": "Mg", "share": 25}, "added_cations_1e14_per_cm2": {"Mg": 1.81, "Tb": 5.44}, "method": "Learned potentials made this structure. NEP89 quenched the two films, and PET-MAD relaxed them, and then, with every mass set to 25 u, melted the middle of the stack at 5000 K, held it at 3200 K for 4.5 ps, cooled it to 1400 K in 9 ps and then to 100 K, and relaxed it. r²SCAN in our DFT code at 500 eV (PAW, Γ point, dipole correction) then relaxed it for up to 12 steps, towards 0.12 eV/Å. Atoms tagged 0 stayed where the potentials put them, and those tagged 2 moved as one body. The undoped stacks' and crystalline oxides' values were calculated beforehand in our DFT code, with the same PAW files. A threshold shift is the vacuum step of a blank, which is the same stack with a layer of HfO₂, less this stack's. The learned potential is poor for open 4f shells, so it melted Y in place of Tb, and only the DFT relaxation tells the two apart. There Tb is trivalent, with its 4f electrons held in the core, so their levels are left out of the gap.", "check_against_measurements": "This method missed its check: for six elements, differences between mean shifts were 0.32 V off, where 0.25 was allowed and predicting no change gives 0.44. That supports a large change's direction, and not its size. The other quantities are unchecked. No measured shift was compared for Tb.", "limits": "There is no silicon channel, gate metal or fixed charge, and the layer was put at the interface by hand. The potentials have no explicit long-range electrostatics. PET-MAD's energies favour large dipoles more than r²SCAN's do, so it probably exaggerates differences between layers. The slab's free faces can set its gap. The melt's height is fixed by an assumed volume for each oxide, which the added thickness mostly repeats.", "note": "This is one small glass. Its step scatters from glass to glass by 0.6 to 1.2 V, depending on the layer, so only the mean of many is a prediction. A state's shares are as our DFT code divides it among the atoms, and another division would give other shares.", "caution": "Some of these results are doubtful; see the notes after them.", "zero_of_the_shifts": "The blank only adds HfO₂ to HfO₂, which should shift nothing, yet its vacuum step lies 0.26 ± 0.05 V from that of the stack with no layer, for an unknown cause. So the zero of these shifts is unsure by about that much, and those from the blank were mostly more negative than the measured ones.", "threshold_shift_of_all_cells_V": {"mean": -0.389, "standard_error": 0.071, "cells": 128, "mean_from_the_stack_with_no_layer": -0.124}, "r2SCAN": {"vacuum_step_hafnia_less_silica_eV": -2.607, "slab_gap_eV": 2.879, "highest_filled_state_shares": {"Si": 0.04, "O": 0.95, "Hf": 0.0, "Tb": 0.01, "Mg": 0.0}, "lowest_empty_state_shares": {"Si": 0.0, "O": 0.39, "Hf": 0.61, "Tb": 0.0, "Mg": 0.0}, "threshold_shift_V": 1.986, "largest_force_left_eV_per_angstrom": 0.087, "dopants": {"Mg": {"effective_coordination_number": 4.69, "oxygen_bond_angstrom": 2.047, "share_of_its_oxygens_on_Si": 0.6, "share_of_its_oxygens_on_Hf": 0.5}, "Tb": {"effective_coordination_number": 5.23, "oxygen_bond_angstrom": 2.284, "share_of_its_oxygens_on_Si": 0.6, "share_of_its_oxygens_on_Hf": 0.43}}, "Si_O_Si_bridges": 41, "oxygens_on_one_Si": 15, "O_O_bonds": 0}, "structure_from_the_learned_potentials": {"cell_angstrom": [10.5, 10.5, 29.0], "elements": "Si O O Si Si O O O O Si O O O Si O Si O Si O O O O Si O Si Si Si Si O O Si O O O Si Si Si Si O O O O Si O O O Si O O O O O O O O Si O O O O O O O O O Si O Si O Si O Si O O O Hf O O Hf O Hf Hf Hf O O Hf Hf O Hf O O O Hf O Hf O O O O O Hf Hf O O Hf O Hf O O O O O O Hf Hf O O Hf O O O O O Hf O Hf O O O Hf O Hf O O O Hf Hf O O Hf O O O O Tb Mg Tb O O O O Tb Mg Tb Tb O O O O Tb O O O", "tags": "0111101011101010110111000111001100110100100001010011111111011110001000012122112121212112222112111121222122111121111221221211222222122112121121211111111111111111111", "positions_angstrom": [[6.169, 8.598, 8.487], [8.907, 3.349, 14.393], [9.956, 3.222, 9.685], [9.007, 0.671, 11.54], [7.613, 5.751, 11.596], [3.147, 6.063, 6.728], [4.035, 9.831, 11.713], [7.966, 6.501, 5.984], [5.5, 8.214, 9.874], [8.36, 9.56, 14.213], [6.902, 8.897, 13.949], [3.481, 0.656, 8.148], [7.589, 6.191, 13.164], [1.668, 5.991, 7.418], [8.594, 0.738, 14.36], [1.436, 3.488, 6.119], [0.077, 0.556, 12.055], [1.155, 1.727, 12.497], [7.749, 8.847, 8.678], [1.803, 3.914, 20.201], [4.961, 1.248, 10.181], [2.342, 7.624, 11.304], [9.06, 3.06, 6.464], [9.16, 4.525, 7.109], [2.323, 1.757, 8.335], [10.36, 4.129, 10.969], [4.744, 4.811, 11.928], [2.27, 6.215, 10.427], [2.502, 4.258, 5.106], [5.231, 5.897, 5.328], [8.774, 7.808, 9.471], [6.234, 5.006, 11.235], [0.892, 1.212, 8.857], [1.892, 6.64, 8.898], [3.371, 8.528, 12.313], [8.033, 2.151, 13.734], [6.396, 6.218, 6.472], [7.762, 0.116, 16.827], [6.425, 4.864, 7.409], [9.197, 1.808, 7.498], [9.707, 8.768, 13.979], [5.918, 7.503, 7.328], [6.14, 3.351, 6.832], [2.119, 2.193, 6.783], [5.834, 2.175, 7.902], [2.936, 2.762, 9.483], [3.899, 4.96, 5.755], [0.595, 6.261, 17.806], [10.445, 3.09, 5.524], [4.702, 3.563, 6.083], [4.703, 8.324, 15.899], [2.525, 1.482, 11.695], [0.942, 5.322, 10.783], [0.493, 3.161, 12.102], [4.688, 7.716, 12.82], [3.72, 2.146, 10.81], [4.389, 3.225, 11.778], [8.966, 0.788, 9.928], [7.493, 2.953, 5.95], [3.634, 5.482, 10.879], [7.842, 7.013, 10.619], [10.004, 8.358, 10.311], [1.361, 1.752, 14.105], [9.209, 6.753, 8.316], [0.376, 6.528, 6.497], [5.028, 0.92, 8.566], [8.19, 9.916, 12.073], [9.854, 1.72, 8.98], [5.696, 10.062, 8.066], [9.309, 6.097, 6.867], [1.32, 4.409, 7.479], [5.546, 1.742, 15.359], [7.221, 9.995, 22.076], [8.78, 1.406, 17.065], [1.968, 2.259, 23.842], [5.472, 3.63, 22.367], [5.703, 6.683, 19.561], [4.77, 5.192, 13.485], [3.723, 6.214, 23.47], [0.055, 3.488, 18.177], [1.971, 3.629, 22.369], [5.355, 8.036, 17.763], [8.971, 8.881, 22.369], [4.109, 1.14, 14.949], [5.474, 5.069, 23.893], [3.551, 10.454, 19.769], [0.256, 5.243, 19.552], [7.22, 7.469, 21.885], [0.223, 6.216, 23.47], [0.218, 7.468, 21.885], [8.971, 7.51, 23.843], [5.446, 9.671, 20.189], [1.894, 7.829, 18.296], [5.473, 10.319, 23.892], [2.174, 2.671, 18.572], [6.795, 7.049, 16.896], [8.992, 4.021, 20.291], [1.906, 1.869, 16.778], [1.968, 7.509, 23.844], [8.866, 9.197, 20.331], [1.97, 8.88, 22.371], [7.223, 6.215, 23.469], [3.716, 7.468, 21.886], [7.269, 9.678, 18.131], [0.221, 0.966, 23.467], [0.221, 9.993, 22.079], [0.146, 10.156, 19.847], [5.454, 4.168, 20.247], [1.984, 9.09, 20.226], [9.005, 4.83, 11.596], [0.217, 2.217, 21.883], [1.933, 6.42, 19.898], [1.829, 7.884, 16.218], [8.688, 2.73, 18.727], [7.262, 5.498, 19.958], [8.971, 10.319, 23.893], [3.715, 2.217, 21.883], [5.429, 3.124, 18.36], [0.223, 4.745, 22.08], [1.972, 10.318, 23.893], [0.165, 9.024, 18.245], [5.469, 2.26, 23.838], [9.19, 1.11, 19.784], [3.83, 5.632, 19.784], [1.974, 5.067, 23.894], [3.722, 0.966, 23.468], [8.968, 2.26, 23.838], [3.722, 4.744, 22.079], [5.469, 7.51, 23.841], [8.972, 3.631, 22.367], [7.251, 4.216, 18.335], [7.222, 0.967, 23.466], [3.721, 9.993, 22.079], [4.05, 1.691, 18.883], [6.456, 2.222, 14.102], [5.471, 8.881, 22.368], [7.334, 0.033, 19.987], [7.217, 2.22, 21.882], [6.81, 1.744, 19.018], [0.951, 6.146, 15.461], [8.972, 5.069, 23.893], [8.919, 6.391, 19.315], [7.222, 4.746, 22.077], [3.733, 6.858, 18.134], [6.071, 9.147, 11.687], [9.191, 5.314, 13.868], [0.316, 8.178, 12.333], [3.487, 9.456, 18.056], [8.298, 2.031, 12.138], [1.68, 1.026, 19.612], [9.491, 6.06, 15.74], [0.044, 2.564, 15.769], [2.847, 2.694, 15.176], [3.057, 9.616, 15.449], [8.963, 7.479, 17.296], [8.443, 9.417, 15.982], [0.463, 6.277, 13.562], [2.301, 8.871, 13.505], [6.363, 0.627, 16.218], [5.87, 6.926, 14.47], [5.224, 2.995, 16.356], [1.528, 4.243, 15.508], [3.648, 4.199, 18.354]]}, "structure_after_r2SCAN": {"cell_angstrom": [10.5, 10.5, 29.0], "elements": "Si O O Si Si O O O O Si O O O Si O Si O Si O O O O Si O Si Si Si Si O O Si O O O Si Si Si Si O O O O Si O O O Si O O O O O O O O Si O O O O O O O O O Si O Si O Si O Si O O O Hf O O Hf O Hf Hf Hf O O Hf Hf O Hf O O O Hf O Hf O O O O O Hf Hf O O Hf O Hf O O O O O O Hf Hf O O Hf O O O O O Hf O Hf O O O Hf O Hf O O O Hf Hf O O Hf O O O O Tb Mg Tb O O O O Tb Mg Tb Tb O O O O Tb O O O", "tags": "0111101011101010110111000111001100110100100001010011111111011110001000012122112121212112222112111121222122111121111221221211222222122112121121211111111111111111111", "positions_angstrom": [[6.169, 8.598, 8.487], [8.408, 3.191, 14.337], [9.892, 3.204, 9.689], [8.824, 0.616, 11.436], [7.415, 5.758, 11.498], [3.147, 6.063, 6.728], [3.461, 9.835, 11.478], [7.966, 6.501, 5.984], [5.497, 8.245, 9.891], [8.062, 9.474, 13.915], [6.539, 8.942, 13.697], [3.481, 0.656, 8.148], [7.336, 6.206, 13.056], [1.668, 5.991, 7.418], [8.291, 0.635, 14.286], [1.436, 3.488, 6.119], [-0.122, 0.616, 11.924], [0.945, 1.735, 12.43], [7.749, 8.847, 8.678], [1.144, 3.468, 20.046], [4.901, 1.158, 10.228], [2.063, 7.495, 11.338], [9.06, 3.06, 6.464], [9.16, 4.525, 7.109], [2.323, 1.757, 8.335], [10.15, 4.125, 10.987], [4.586, 4.8, 11.828], [2.069, 6.153, 10.418], [2.502, 4.258, 5.106], [5.231, 5.897, 5.328], [8.756, 7.813, 9.446], [6.023, 5.08, 11.075], [0.892, 1.212, 8.857], [1.892, 6.64, 8.898], [2.957, 8.561, 12.257], [7.615, 1.985, 13.614], [6.396, 6.218, 6.472], [7.232, -0.233, 16.628], [6.425, 4.864, 7.409], [9.197, 1.808, 7.498], [9.456, 8.719, 13.904], [5.918, 7.503, 7.328], [6.14, 3.351, 6.832], [2.119, 2.193, 6.783], [5.834, 2.175, 7.902], [2.955, 2.765, 9.459], [3.899, 4.96, 5.755], [-0.009, 5.912, 17.704], [10.445, 3.09, 5.524], [4.702, 3.563, 6.083], [4.214, 8.239, 15.864], [2.374, 1.638, 11.704], [0.657, 5.381, 10.751], [0.291, 3.204, 12.148], [4.337, 7.902, 12.778], [3.641, 2.132, 10.816], [4.394, 3.185, 11.746], [8.865, 0.776, 9.836], [7.493, 2.953, 5.95], [3.393, 5.359, 10.835], [7.863, 6.942, 10.539], [9.942, 8.413, 10.3], [1.036, 1.594, 14.032], [9.209, 6.753, 8.316], [0.376, 6.528, 6.497], [5.028, 0.92, 8.566], [8.022, 9.853, 12.026], [9.854, 1.72, 8.98], [5.696, 10.062, 8.066], [9.309, 6.097, 6.867], [1.32, 4.409, 7.479], [5.037, 1.426, 15.137], [6.552, 9.526, 21.882], [8.277, 1.011, 16.946], [1.298, 1.79, 23.647], [4.802, 3.162, 22.172], [5.09, 6.256, 19.459], [4.578, 5.268, 13.351], [3.054, 5.745, 23.275], [-0.547, 3.096, 18.009], [1.302, 3.16, 22.174], [4.78, 7.777, 17.679], [8.301, 8.412, 22.174], [3.647, 0.772, 14.689], [4.804, 4.6, 23.698], [2.882, 10.11, 19.628], [-0.37, 4.837, 19.392], [6.55, 7.0, 21.69], [-0.446, 5.747, 23.275], [-0.451, 6.999, 21.69], [8.302, 7.041, 23.648], [4.795, 9.231, 19.938], [1.295, 7.475, 18.189], [4.804, 9.85, 23.697], [1.539, 2.294, 18.384], [6.205, 6.775, 16.821], [8.333, 3.587, 20.116], [1.392, 1.321, 16.641], [1.299, 7.04, 23.65], [8.211, 8.797, 20.14], [1.301, 8.411, 22.176], [6.554, 5.746, 23.274], [3.046, 6.999, 21.691], [6.696, 9.351, 17.936], [-0.448, 0.497, 23.272], [-0.448, 9.524, 21.884], [-0.511, 9.801, 19.687], [4.812, 3.729, 20.059], [1.321, 8.702, 20.075], [8.732, 4.714, 11.579], [-0.452, 1.748, 21.688], [1.32, 5.995, 19.767], [1.315, 7.521, 16.137], [8.057, 2.34, 18.518], [6.641, 5.066, 19.762], [8.302, 9.85, 23.698], [3.045, 1.748, 21.689], [4.79, 2.74, 18.159], [-0.446, 4.276, 21.885], [1.302, 9.849, 23.698], [-0.444, 8.689, 18.089], [4.799, 1.792, 23.643], [8.518, 0.732, 19.633], [3.221, 5.253, 19.621], [1.305, 4.598, 23.699], [3.052, 0.498, 23.273], [8.299, 1.792, 23.644], [3.052, 4.275, 21.884], [4.8, 7.041, 23.646], [8.302, 3.162, 22.172], [6.613, 3.816, 18.118], [6.553, 0.498, 23.271], [3.051, 9.524, 21.884], [3.42, 1.331, 18.742], [6.018, 1.934, 13.937], [4.801, 8.412, 22.174], [6.691, -0.338, 19.803], [6.547, 1.751, 21.687], [6.172, 1.37, 18.827], [0.449, 5.773, 15.486], [8.303, 4.6, 23.698], [8.308, 5.968, 19.177], [6.553, 4.277, 21.882], [3.15, 6.568, 18.05], [5.602, 9.45, 11.609], [8.745, 5.084, 13.793], [-0.012, 7.802, 12.321], [2.779, 9.147, 17.936], [7.962, 1.903, 12.034], [1.031, 0.651, 19.439], [8.96, 5.807, 15.641], [-0.468, 2.134, 15.591], [2.448, 2.399, 15.218], [2.43, 9.456, 15.468], [8.386, 7.199, 17.17], [7.918, 9.113, 15.759], [0.076, 5.933, 13.577], [1.858, 8.797, 13.443], [5.869, 0.409, 16.077], [5.554, 6.991, 14.337], [4.51, 2.646, 16.123], [1.036, 3.868, 15.62], [3.01, 3.835, 18.171]]}, "notes_on_the_results": {"known_limit": "Where our DFT code holds a lanthanide's 4f shell in the core, it uses pslibrary's PAW files with an added f projector. That projector was set by agreement with VASP, so a repeat in VASP isn't wholly independent. "}, "run_times": ["melt and quench of 2 cells with the learned potential PET-MAD, 64 runs (163 atoms): 2,876 to 5,284 s each on 4 vCPUs (AMD EPYC, Intel Xeon).", "r²SCAN relaxation in our DFT code, 128 runs (163 atoms): 132 to 1,214 s each on 16 vCPUs (AMD EPYC, Intel Xeon).", "HSE06 single point in our DFT code, 4 runs (163 atoms): 536 to 1,090 s each on 16 vCPUs (AMD EPYC, Intel Xeon)."]}